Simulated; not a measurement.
{"formula": "InVMo2O8", "space_group": "P-3m1", "property": "magnetic ground state among collinear orders", "method": {"name": "r²SCAN+U (U = 1 eV on V and 2.7 eV on Mo)", "program": "dft", "known_error": "On oxides and halides with a U in our tests, it told rightly whether a magnet has a net moment or is an antiferromagnet in 158 of 184, missed measured ordered moments by 0.3 μB on average, and gave an order to 10 of 11 that really have none. Its competing phases and elements may have used any of our builds. Put on one zero, their energies agreed within 0.13 meV per atom in nine of ten, but about one magnetic run in fifty ended in another state."}, "notes": ["The moments are spins alone, and a site's is that within a sphere whose radius is about 0.4 of its atom's shortest bond.", "In our tests on oxides, the gap in r²SCAN with a U missed measured ones by 0.5 eV on average, and was about as often too wide as too narrow.", "The nearest spins form triangles, whose three spins can't all be opposed. So a non-collinear order, which this search leaves out, may be lower."], "caution": "Some of these results are doubtful; see the notes after them.", "structure": {"cell": {"a": 5.702, "c": 7.234}, "sites": [["In", "1a", 0, 0, 0], ["V", "1b", 0, 0, 0.5], ["Mo", "2d", "1/3", "2/3", 0.2598], ["O", "2d", "1/3", "2/3", 0.0218], ["O", "6i", 0.162, 0.838, 0.3374]], "relaxed_in": "r²SCAN+U (U = 1 eV on V and 2.7 eV on Mo)", "starting_structure": "a calculated one from the Open Quantum Materials Database"}, "values": {"magnetic_order": "antiferromagnetic", "kind_of_order_is_decided_in_this_method": true, "net_moment_μB_per_formula_unit": 0.0, "site_moments_μB": {"V": [1.47, -1.47]}, "list_of_orders": [{"order": "the ground state's order (spins opposed in 2/3 of the V–V pairs at 5.70 Å and all at 7.23 Å)", "energy_meV_per_magnetic_atom": -1.6}, {"order": "spins opposed in 2/3 of the V–V pairs at 5.70 Å and none at 7.23 Å", "energy_meV_per_magnetic_atom": -1.6}, {"order": "spins opposed in none of the V–V pairs at 5.70 Å and all at 7.23 Å", "energy_meV_per_magnetic_atom": -0.2}, {"order": "parallel spins", "energy_meV_per_magnetic_atom": 0}]}, "ground_state": {"method": "r²SCAN+U", "program": "dft", "energy_above_hull_meV_per_atom": 193}, "notes_on_the_results": {"notes": ["By their coarse meshes of k-points, the list's energies can be several meV off.", "Spins are opposed in 2/3 of the V–V pairs at 5.70 Å and in all at 7.23 Å. The spins form alternating (011) layers, 4.1 Å apart.", "This is the lowest state found from five collinear starts. The list's distances and energies, per V, are from rougher runs with fewer k-points, on the structure relaxed from parallel spins. With the two compared states relaxed and with the full k-points, this state lies 1.9 meV per V below parallel spins. The list leaves out the state without moments, which lies at +1530.", "In its magnetic order, a distortion shifts atoms by up to 0.02 Å, which is averaged out in the structure that is given.", "The electrons with a U may settle in several states, and this is the lowest that a search found in this cell. A run that starts from free atoms' orbitals, with high parallel spins, ends instead in a metal. That lies 23 meV per atom above the lowest state that a search of the orbitals finds, with both on a starting guess that a learned potential had relaxed and DFT hadn't."]}}